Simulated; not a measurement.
{"formula": "Ba4Se3S", "space_group": "R-3m", "property": "relaxed structure and formation energy", "method": {"name": "r²SCAN+rVV10", "program": "dft", "known_error": "On compounds with a large volume per atom in our tests, it missed measured formation enthalpies by 0.06 eV per atom and volumes by 1.7% on average. Its competing phases and elements may have used any of our builds. Put on one zero, their energies agreed within 0.13 meV per atom in nine of ten, but about one magnetic run in fifty ended in another state."}, "notes": ["A learned potential took the relaxation's first steps, and DFT finished it. No distortion of lower symmetry was looked for, except any that an order of spins or orbitals brings, so the crystal may be unstable against one.", "The hull is built from a list of measured and predicted phases of these elements, in the same method. Most of those were relaxed by a learned potential and then loosely by DFT, which in a few left the potential's cell as it was.", "A label such as Ba1 counts that element's sites, in the structure's order.", "The formation energy is relative to bcc Ba, trigonal Se and orthorhombic S₈.", "The gap in r²SCAN+rVV10 is typically 20 to 30% too narrow, by our tests."], "caution": "Some of these results are doubtful; see the notes after them.", "values": {"formation_energy_eV_per_atom": -2.405, "energy_above_hull_meV_per_atom": 3, "cohesive_energy_eV_per_atom": 4.92, "band_gap_eV": 2.32, "gap_is_direct": false, "least_direct_gap_eV": 2.5, "density_g_per_cm3": 4.83, "volume_Å3_per_atom": 35.18, "magnetic_order": "none", "dimensions_of_bonding": 3, "is_polar": false, "nearest_neighbours_Å": {"Ba–S": 3.22, "Ba–Se": 3.29}, "neighbours": {"Ba1": "3 S at 3.22 Å and 3 Se at 3.29 Å [BaS₃Se₃ octahedron]", "Ba2": "6 Se at 3.29 Å [BaSe₆ octahedron]", "Se1": "6 Ba at 3.29 Å", "Se2": "6 Ba at 3.29 Å", "S": "6 Ba at 3.22 Å"}, "lowest_mixture_of_other_formulas": [{"formula": "BaSe", "space_group": "Fm-3m", "share_of_atoms": 0.75, "formation_energy_eV_per_atom": -2.395, "structure_is_from": "the Materials Project"}, {"formula": "BaS", "space_group": "Fm-3m", "share_of_atoms": 0.25, "formation_energy_eV_per_atom": -2.448, "structure_is_from": "the Materials Project"}], "energy_above_that_mixture_meV_per_atom": 3}, "structure": {"cell": {"a": 4.633, "c": 45.418}, "sites": [["Ba", "6c", 0, 0, 0.127], ["Ba", "6c", 0, 0, 0.3757], ["Se", "3a", 0, 0, 0], ["Se", "6c", 0, 0, 0.2487], ["S", "3b", 0, 0, 0.5]], "relaxed_in": "r²SCAN+rVV10", "before_relaxation": {"source": "a guess, made by putting other elements into another crystal's structure, and relaxing or resizing it with learned potentials", "space_group": "R-3m", "cell": {"a": 4.655, "c": 45.603}, "sites": [["Ba", "6c", 0, 0, 0.1269], ["Ba", "6c", 0, 0, 0.3756], ["Se", "3a", 0, 0, 0], ["Se", "6c", 0, 0, 0.2488], ["S", "3b", 0, 0, 0.5]]}}, "notes_on_the_results": {"notes": ["Through its 3 Se and 3 S, Ba1 shares edges with 12 Ba, and corners with 6 Ba (Ba–S/Se–Ba 180°). Through its 6 Se, Ba2 shares edges with 12 Ba, and corners with 6 Ba (Ba–Se–Ba 180°).", "Another structure of this formula, one from Alexandria in space group Cmmm, lies 2 meV per atom above the crystal, which counts as a tie, and has nearly the same volume.", "The relaxed crystal is itself among the listed phases, one built by analogy with a form of Sr₄Se₃S.", "No moments survive from a start with parallel spins.", "The band gap is indirect, from Γ to the zone-boundary point k = (0, 0.5, 1). The least direct gap lies at the zone-boundary point k = (0, 0.5, 1). Here k is in the reciprocal axes of the conventional cell."]}, "run_times": {"relaxation_and_ground_state": ["The learned potential PET-MAD, first guess at the structure, which DFT may not use (8 atoms): 16 s on 4 vCPUs (AMD EPYC).", "r²SCAN+rVV10 single point (8 atoms, 49 k-points, spin-polarised): 10 s on 4 vCPUs (AMD EPYC).", "r²SCAN+rVV10 relaxation (8 atoms, 49 k-points, 5 steps): 12 s on 4 vCPUs (AMD EPYC).", "r²SCAN+rVV10 relaxation (8 atoms, 128 k-points, 2 steps): 8 s on 16 vCPUs (AMD EPYC).", "r²SCAN+rVV10 single point with band energies, 2 runs (8 atoms, 49 k-points): 7 s (bands at 9 k-points) and 12 s (bands at 35 k-points) on 4 vCPUs (AMD EPYC).", "Together these used 5.9 vCPU-minutes."]}}